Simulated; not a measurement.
{"formula": "Hg3Se2Br2", "space_group": "C2/m", "property": "the gap in a hybrid made for molecules, with unscreened exchange at long range", "method": {"name": "a long-range corrected hybrid, starting from the crystal as relaxed in r²SCAN+rVV10", "program": "dft", "settings": {"hybrid": "CAM-B3LYP"}, "run_in": "CAM-B3LYP", "as_run": ["The DFT code calculated the crystal as relaxed in r²SCAN+rVV10, with no atom moved, in CAM-B3LYP, which has 19% exact exchange at short range and 65% at long range, with parameters fitted to molecules."], "in_general": "CAM-B3LYP (Yanai et al., 2004) and LC-ωPBE (Vydrov and Scuseria, 2006) lack a crystal's screening. Spin–orbit coupling and zero-point motion are left out. Allowing for those, in our tests CAM-B3LYP's gaps were 1 to 3 eV too wide in semiconductors and main-group oxides, and LC-ωPBE's 4 to 5, reaching 5 and 7 with partly filled d shells. CAM-B3LYP was within about 1 eV in alkali halides and alkaline-earth fluorides. The DFT code gives the levels and the moments. Our own scripts find the band edges, taking levels between the k-mesh's points from a like hybrid of shorter range."}, "notes": ["The DFT code calculated the crystal as relaxed in r²SCAN+rVV10, with no atom moved, in CAM-B3LYP, which has 19% exact exchange at short range and 65% at long range, with parameters fitted to molecules."], "values": {"band_gap_by_CAM-B3LYP_in_eV": 4.86}, "structure": {"cell": {"a": 17.515, "b": 9.339, "c": 9.889, "beta": 90.53}, "sites": [["Hg", "4e", 0.25, 0.25, 0], ["Hg", "4g", 0, 0.2382, 0], ["Hg", "4i", 0.2262, 0, 0.2842], ["Hg", "4i", 0.4723, 0, 0.7263], ["Hg", "8j", 0.1231, 0.224, 0.7044], ["Se", "8j", 0.0202, 0.232, 0.2535], ["Se", "8j", 0.2334, 0.268, 0.2538], ["Br", "4i", 0.1173, 0, 0.5057], ["Br", "4i", 0.1272, 0, 0.9764], ["Br", "4i", 0.3762, 0, 0.4718], ["Br", "4i", 0.3768, 0, 0.0259]], "relaxed_in": "r²SCAN+rVV10", "starting_structure": "a measured one from the Crystallography Open Database"}, "notes_on_the_results": {"notes": ["Band gap (CAM-B3LYP): 4.86 eV, indirect, from the zone-boundary point k = (1, 0, 0) to Γ. The least direct gap is 4.99 eV, at Γ. r²SCAN+rVV10's own gap is 1.75 eV, and its least direct gap is 1.85 eV. Here k is in the reciprocal axes of the conventional cell."]}, "run_times": {"this_calculation": ["CAM-B3LYP single point (28 atoms, 15 k-points): 10 min on 32 vCPUs (Intel Xeon).", "The DFT code, double-range-separated hybrid single point with band energies (28 atoms, 15 k-points, bands at 5 k-points): 13 min on 32 vCPUs (Intel Xeon).", "Together these used 12 vCPU-hours."]}}